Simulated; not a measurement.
{"formula": "AmCm(PO4)2", "space_group": "I-4m2", "property": "effective masses", "method": {"name": "r²SCAN without spin–orbit coupling or phonons, as the bare bands' conductivity masses, averaged over each edge's carriers at 300 K", "program": "The DFT code and BoltzTraP2 26.3.1"}, "notes": ["A carrier's mass is the harmonic mean over directions.", "The distance to the next band is the least at one k-point, among the states within 0.1 eV of the edge.", "The masses are averaged over magnetic domains.", "A density-of-states mass is that of one band with both spins which would hold as many carriers.", "The moments are held in their order, which a real crystal may have lost at 300 K. Another order, even of nearly the same energy, can halve or double a heavy mass.", "Values are capped at 50 mₑ. A heavier mass is only rough, and the interpolation's noise can make it far too light.", "In reality an actinide's 5f bands are much changed by spin–orbit coupling and by correlation, which are left out, so the figures for any edge that is made of them are only a rough guide.", "Coordinates of k are in the reciprocal axes of the conventional cell.", "The remaining notes are on the crystal's structure and ground state.", "Nearly all the compounds of Am and Cm from which the hull is built are copies of like elements' compounds, so a missing competing phase is likelier than usual.", "A partly filled 5f shell has several states in r²SCAN, and a calculation can end in one that is up to 0.1 eV per atom above the lowest, with another gap and another ranking of the magnetic orders. In our tests against measurement, r²SCAN bound trivalent americium too weakly, by about 0.8 eV for each Am atom, and tetravalent by 0.4. So it can make americium divalent where it really isn't.", "The ground state's moments on americium are the spins alone, without the orbital moments that spin–orbit coupling brings. In trivalent americium, the usual kind, the orbital moment cancels the spin, so americium may really have no moment.", "r²SCAN puts the filled 5f levels of americium too high and the empty ones too low, so the real gap may be much wider than r²SCAN's, as it was by 1.5 to 2 eV in our tests of three dioxides.", "The ground state's two gaps alone don't show whether spin–orbit coupling has inverted the bands.", "With spin–orbit coupling a gap in r²SCAN is usually too narrow, unless the bands are inverted, so it needn't be nearer the real one than the gap without.", "r²SCAN can choose the wrong magnetic order, or give one to a crystal that really has none."], "caution": "Some of these results are doubtful; see the notes after them.", "structure": {"cell": {"a": 7.094, "c": 6.212}, "sites": [["Am", "2a", 0, 0, 0], ["Cm", "2c", 0, 0.5, 0.25], ["P", "2b", 0, 0, 0.5], ["P", "2d", 0, 0.5, 0.75], ["O", "8i", 0.1713, 0, 0.6532], ["O", "8i", 0.3289, 0, 0.0966]], "relaxed_in": "r²SCAN", "starting_structure": "a guess, made by putting other elements into another crystal's structure, with its cell estimated from like compounds, by learned potentials and a fit to DFT's volumes"}, "values": {"electron_mass_mₑ": 48, "electron_masses_by_direction_mₑ": {"in the ab plane": "over 50", "along c": 39}, "electron_density_of_states_mass_mₑ": 14, "effective_density_of_conduction_states_at_300_K_per_cm3": 1.4e+21, "conduction_bottom_at": "zone-boundary point k = (0.5, 0, 0.5)", "distance_to_the_next_conduction_band_of_its_spin_eV": 2.61, "distance_to_the_conduction_bottom_of_the_other_spin_eV": 2.47, "hole_mass_mₑ": 15, "hole_masses_by_direction_mₑ": {"in the ab plane": 13, "along c": 20}, "hole_density_of_states_mass_mₑ": 10, "effective_density_of_valence_states_at_300_K_per_cm3": 8.3e+20, "valence_top_at": "zone-boundary point k = (0.5, 0.5, 0.5)", "distance_to_the_next_valence_band_of_its_spin_eV": 0.0, "distance_to_the_valence_top_of_the_other_spin_eV": 1.39}, "ground_state": {"method": "r²SCAN", "program": "dft", "energy_above_hull_meV_per_atom": 20, "magnetic_order": "ferrimagnetic"}, "notes_on_the_results": {"notes": ["Electrons, whose edge lies at the zone-boundary point k = (0.5, 0, 0.5): 53 mₑ in the ab plane and 39.4 along c, with a harmonic mean of 47.6. Their density-of-states mass, that of one band with both spins which would hold as many carriers as all their valleys do, is 14.5 mₑ. At the edge's own wavevector, the next band of its spin lies 2.69 eV higher. Among the states within 0.1 eV of the edge, that vertical distance falls to about 2.61 eV. The other spin's edge lies about 2.47 eV higher.", "HSE06 puts the conduction bottom near k = (0.33, 0.33, 0), so the electrons' masses may differ from these.", "HSE06 puts the valence top near k = (0.33, 0.33, 0), so the holes' masses may differ from these.", "The gap of these bands, 0.64 eV, is well under HSE06's, 3.44, so their edges may be other states than the real ones, or have other shapes.", "The remaining notes are on the crystal's structure and ground state.", "A distortion to a lower symmetry shifts atoms by up to 0.03 Å, which is averaged out in the structure that is given."], "on_the_method": {"known_error": "We have no test on magnets or on bands as narrow as its electrons' and holes', whose masses depend strongly on the functional, and whose real carriers often hop as small polarons."}}, "run_times": {"this_property": ["r²SCAN single point with band energies, 4 runs (12 atoms, 256 k-points, spin-polarised): from 44 s (bands at 64 k-points) to 86 s (bands at 320 k-points) on 16 vCPUs, summing to 3.7 min.", "BoltzTraP2, band interpolation and Boltzmann transport (12 atoms, 5 bands, 191 irreducible k-points): 6 s on 4 vCPUs (AMD EPYC).", "Together these used 60 vCPU-minutes."]}}